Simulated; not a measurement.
{"material": "HfO2 with La on 6.25% of the cation sites and Ta on 6.25% of the cation sites, as a (001) film at +2% biaxial strain", "series": ["Fluorite oxides with 2 La on cation sites and 2 Ta on cation sites, in a cell of 32 formula units, as a (001) film at +2% strain: the host changes", "HfO2 with 2 X on cation sites and 2 Ta on cation sites, in a cell of 32 formula units, as a (001) film at +2% strain: the element X changes", "HfO2 with 2 La on cation sites and 2 Ta on cation sites, in a cell of 32 formula units, as a (001) film: the strain changes"], "method": "Plane-wave PAW DFT in our DFT code, with static nuclei, in a neutral periodic cell of 32 formula units, Hf28La2Ta2O64. Structures were searched with the learned potential PET-MAD, which also proposed the steps, and relaxed on r²SCAN+rVV10's forces at the k-point (¼, ¼, ¼). Values in r²SCAN, PBEsol and LDA are each relaxed again in that functional, on its own lattice, and HSE06's are single points on the r²SCAN+rVV10 structures. Energies, gaps and charges are taken on four k-points that include Γ, after a search for lower electronic states, which also tries spin in the main method, and in the others if the gap is narrow. A gap is between the last filled and the first empty level there, a defect's included. The smooth cutoff is centred at 570 eV, or 510 eV in HSE06. The film is a bulk cell with no surfaces, whose plane is held at this strain from the same composition's stress-free polar phase (positive is tensile). It can stretch and shear out of that plane. The polar phase's long axis is a, its polar and spacer layers alternate along b, and its polar axis is c. Space groups are those of the pure oxides. Each phase was tested for a plateau by relaxing its atoms further, towards 0.001 eV/Å, and then its cell if they moved, and any fall of over 0.5 meV per formula unit was kept. The cations are in one fixed quasi-random arrangement. Coordinations are Hoppe's effective ones, with their weighted bond lengths. The search for the tetragonal phase leans against forms in which Hf and Zr lose their eighth bond, and of two searches for a sevenfold phase, one that keeps it whole is preferred to one that half collapses. Each rival phase is clamped to the same plane, in the lowest of the orientations that fit it best. The polar phase has the film's named orientation, and is listed again in its own lowest one, which is the fair match for its rivals. Lattices are in the first one's axes. The orientations that are tried follow the pure phase's shape and symmetry, so with dopants or vacancies an untried one can lie lower. The other methods keep the main one's orientations, which needn't be their lowest, as the functionals differ in how far they favour a denser one. A phase that wasn't found may last in an orientation that fits less well. Two cells' levels are lined up by the mean electrostatic potential at their O atoms. There is no vibrational, surface or interface energy.", "known_errors": ["The checks against measurements give mean differences, for r²SCAN+rVV10 unless another method is named. Our marks were set beforehand. A value's is in brackets, and changes between compositions or stresses have to be within 50% of their size, with 80% going the right way.", "The polar phase's lattice constants, against measured ones of HfO2 with Ce, Y or Zr and of ZrO2: 0.6% off on 16 values (mark 1%). This met our marks.", "The HSE06 gap, against a film of Hf0.5Zr0.5O2: 6% too high on 1 value (mark 10%). This met our marks.", "The tetragonal phase's energy over the monoclinic's at 0 K, against the heats of that change in hot HfO2 and ZrO2: 28% too high on 2 values (mark 30%); the change is 98% off. This missed our marks.", "Whether the dopants with which one lab found a high remanent polarisation (Y, La, Sr, Ba, Nd, Sm and Er) favour polar over monoclinic HfO2, at 6.25%, more than those with a low one (Al, Ga, In, Mg, Co and Ni): 42 of 42 pairs go the right way. This met our marks. The order within either group wasn't tested.", "Which way HfO2's phases move with more Y, Sr, Ba, Mg or Ce, against experiment: 5 of 6 go the right way. This met our marks. The wrong one is Mg's.", "Other dopants weren't checked, nor the effects of vacancies or strain.", "VASP's r²SCAN+rVV10 differs by 6% on 23 energies (of 36 meV per formula unit on average).", "In undoped crystals, on 33 energies (of 47 meV per formula unit on average), the differences from the RPA are 6% for r²SCAN+rVV10, 33% for r²SCAN, 13% for PBEsol, 35% for LDA and 50% for HSE06.", "A doped cell's stress-free phases are searched twice, the second time harder. So a lower form may remain.", "Another quasi-random arrangement of the dopants changed 84 energies between phases by 24% on average, and 28 meV per formula unit at most."], "energy_over_the_polar_phase_meV_per_formula_unit": {"monoclinic (P2₁/c)": {"r²SCAN+rVV10": -55.9, "r²SCAN": -72.9, "PBEsol": -72.3, "LDA": -61.0, "HSE06": -76.6, "methods_agree_on_the_sign": "yes"}, "antipolar orthorhombic (Pbca)": {"r²SCAN+rVV10": -20.8, "r²SCAN": -11.9, "PBEsol": -17.8, "LDA": -23.0, "HSE06": -8.1, "methods_agree_on_the_sign": "yes"}, "best-oriented polar": {"r²SCAN+rVV10": -11.3, "r²SCAN": -11.5, "PBEsol": -10.5, "LDA": -10.1, "HSE06": -9.4, "methods_agree_on_the_sign": "yes"}}, "lowest_of_these": {"r²SCAN+rVV10": "monoclinic", "r²SCAN": "monoclinic", "PBEsol": "monoclinic", "LDA": "monoclinic", "HSE06": "monoclinic"}, "changes": {"from": "HfO2 with La on 6.25% of the cation sites and Ta on 6.25% of the cation sites, as a (001) film at 0% biaxial strain", "the monoclinic (P2₁/c) phase's energy over that of the polar phase in the film's named orientation, in meV per formula unit": {"r²SCAN+rVV10": -37.3, "r²SCAN": -40.1, "PBEsol": -37.7, "LDA": -37.6, "HSE06": -38.2, "methods_agree_on_the_sign": "yes"}, "the antipolar orthorhombic (Pbca) phase's energy over that of the polar phase in the film's named orientation, in meV per formula unit": {"r²SCAN+rVV10": -3.7, "r²SCAN": 0.3, "PBEsol": -3.9, "LDA": -6.4, "HSE06": 1.0, "methods_agree_on_the_sign": "too close to tell"}, "the best-oriented polar phase's energy over that of the polar phase in the film's named orientation, in meV per formula unit": {"r²SCAN+rVV10": -11.3, "r²SCAN": -11.5, "PBEsol": -10.5, "LDA": -10.1, "HSE06": -9.4, "methods_agree_on_the_sign": "yes"}, "the polar phase's gap, in eV": {"r²SCAN+rVV10": 0.04, "r²SCAN": 0.07, "PBEsol": 0.03, "LDA": 0.0, "HSE06": 0.03, "methods_agree_on_the_sign": "too close to tell"}, "the polar phase's last filled and first empty levels, in eV": {"HSE06": [-0.05, -0.02]}}, "phases": {"polar orthorhombic (Pca2₁)": {"search": "PET-MAD relaxed 17 starts, of which 17 kept this phase, and r²SCAN+rVV10 refined 1.", "r²SCAN+rVV10": {"a_b_c_A": [5.36, 5.159, 5.022], "angles_deg": [89.5, 89.8, 90.0], "volume_per_cation_site_A3": 34.72, "by_element": {"La": {"coordination": 6.8, "bond_A": 2.39, "bader_charge_e": 2.16}, "Hf": {"coordination": 6.5, "bond_A": 2.142, "bader_charge_e": 2.73}, "Ta": {"coordination": 6.2, "bond_A": 2.042, "bader_charge_e": 3.03}, "O": {"coordination": 3.2, "bond_A": 2.14, "bader_charge_e": -1.36}}, "mean_anion_shifts_from_fluorite_A": {"tetragonal_along_a": 0.376, "polar_along_c": 0.254, "antipolar_along_c": 0.262}, "mean_stress_in_the_plane_GPa": 7.9, "rms_shift_from_the_pure_phase_A": 0.12}, "r²SCAN": {"a_b_c_A": [5.379, 5.171, 5.045], "angles_deg": [89.4, 89.8, 90.0]}, "PBEsol": {"a_b_c_A": [5.356, 5.158, 5.018], "angles_deg": [89.5, 89.7, 90.0]}, "LDA": {"a_b_c_A": [5.307, 5.117, 4.967], "angles_deg": [89.5, 89.7, 90.0]}, "gap_eV": {"r²SCAN+rVV10": 4.2, "r²SCAN": 4.25, "PBEsol": 3.7, "LDA": 3.66, "HSE06": 5.34}}, "monoclinic (P2₁/c)": {"search": "PET-MAD relaxed 18 starts, of which 18 kept this phase, and r²SCAN+rVV10 refined 2.", "r²SCAN+rVV10": {"a_b_c_A": [5.36, 5.159, 5.147], "angles_deg": [90.6, 99.1, 90.0], "volume_per_cation_site_A3": 35.14, "by_element": {"La": {"coordination": 6.6, "bond_A": 2.35, "bader_charge_e": 2.14}, "Hf": {"coordination": 6.6, "bond_A": 2.125, "bader_charge_e": 2.72}, "Ta": {"coordination": 6.3, "bond_A": 2.034, "bader_charge_e": 3.03}, "O": {"coordination": 3.3, "bond_A": 2.127, "bader_charge_e": -1.35}}, "mean_stress_in_the_plane_GPa": 0.0}, "r²SCAN": {"a_b_c_A": [5.379, 5.171, 5.16], "angles_deg": [90.6, 99.1, 90.0]}, "PBEsol": {"a_b_c_A": [5.356, 5.158, 5.147], "angles_deg": [90.5, 99.5, 90.0]}, "LDA": {"a_b_c_A": [5.307, 5.117, 5.104], "angles_deg": [90.5, 99.6, 90.0]}, "gap_eV": {"r²SCAN+rVV10": 4.08, "r²SCAN": 4.11, "PBEsol": 3.57, "LDA": 3.53, "HSE06": 5.21}, "last_filled_and_first_empty_levels'_shifts_from_the_polar_phase_eV": {"HSE06": [0.07, -0.07]}}, "antipolar orthorhombic (Pbca)": {"search": "PET-MAD relaxed 18 starts, of which 18 kept this phase, and r²SCAN+rVV10 refined 1.", "r²SCAN+rVV10": {"a_b_c_A": [5.36, 5.159, 4.95], "angles_deg": [90.0, 89.8, 90.0], "volume_per_cation_site_A3": 34.23, "by_element": {"La": {"coordination": 6.8, "bond_A": 2.388, "bader_charge_e": 2.15}, "Hf": {"coordination": 6.7, "bond_A": 2.15, "bader_charge_e": 2.73}, "Ta": {"coordination": 6.7, "bond_A": 2.063, "bader_charge_e": 3.04}, "O": {"coordination": 3.3, "bond_A": 2.147, "bader_charge_e": -1.36}}, "mean_stress_in_the_plane_GPa": 7.8}, "r²SCAN": {"a_b_c_A": [5.379, 5.171, 4.965], "angles_deg": [90.0, 89.8, 90.0]}, "PBEsol": {"a_b_c_A": [5.356, 5.158, 4.948], "angles_deg": [90.0, 89.8, 90.0]}, "LDA": {"a_b_c_A": [5.307, 5.117, 4.905], "angles_deg": [90.0, 89.8, 90.0]}, "gap_eV": {"r²SCAN+rVV10": 3.95, "r²SCAN": 3.95, "PBEsol": 3.47, "LDA": 3.45, "HSE06": 5.09}, "last_filled_and_first_empty_levels'_shifts_from_the_polar_phase_eV": {"HSE06": [0.07, -0.18]}}, "tetragonal (P4₂/nmc)": {"search": "PET-MAD relaxed 1 start, of which 0 kept this phase, and r²SCAN+rVV10 refined 1.", "not_found": "In r²SCAN+rVV10 it distorted past our own limits for counting it as that phase. It ended 0.42 Å rms from the pure tetragonal phase, with 5 atoms over 0.7 Å from its sites, and 26% of the way to the antipolar phase. That end lies at -16.8 meV per formula unit from the polar phase."}, "non-polar orthorhombic (Pbcn)": {"search": "PET-MAD relaxed 2 starts, of which 0 kept this phase, and r²SCAN+rVV10 refined 1.", "not_found": "In r²SCAN+rVV10 it relaxed to a structure nearer to the polar phase. It ended 0.12 Å rms from the pure polar phase, with 0 atoms over 0.7 Å from its sites, and 10% of the way to the Pbcn phase. That end lies at -11.3 meV per formula unit from the polar phase."}, "best-oriented polar": {"search": "PET-MAD relaxed 18 starts, of which 18 kept this phase, and r²SCAN+rVV10 refined 2.", "r²SCAN+rVV10": {"a_b_c_A": [5.36, 5.159, 4.998], "angles_deg": [89.4, 89.9, 90.0], "volume_per_cation_site_A3": 34.55, "by_element": {"La": {"coordination": 6.8, "bond_A": 2.384, "bader_charge_e": 2.15}, "Hf": {"coordination": 6.5, "bond_A": 2.139, "bader_charge_e": 2.73}, "Ta": {"coordination": 6.1, "bond_A": 2.039, "bader_charge_e": 3.03}, "O": {"coordination": 3.2, "bond_A": 2.137, "bader_charge_e": -1.36}}, "mean_stress_in_the_plane_GPa": 6.0}, "r²SCAN": {"a_b_c_A": [5.379, 5.171, 5.018], "angles_deg": [89.3, 89.9, 90.0]}, "PBEsol": {"a_b_c_A": [5.356, 5.158, 4.995], "angles_deg": [89.4, 90.0, 90.0]}, "LDA": {"a_b_c_A": [5.307, 5.117, 4.948], "angles_deg": [89.4, 89.9, 90.0]}, "gap_eV": {"r²SCAN+rVV10": 4.18, "r²SCAN": 4.25, "PBEsol": 3.7, "LDA": 3.64, "HSE06": 5.34}, "last_filled_and_first_empty_levels'_shifts_from_the_polar_phase_eV": {"HSE06": [0.01, 0.0]}}}, "r²SCAN+rVV10_structure_of_the_polar_phase": {"cell_A": [[10.72, 0.0, 0.0], [0.0, 10.319, 0.0], [0.042, 0.086, 10.044]], "fractional_positions": {"La": "0.0062 0.0008 0.0012; 0.5064 0.4977 0.4985", "Hf": "0.0164 0.0076 0.5023; 0.9864 0.2461 0.2530; 0.9872 0.2450 0.7503; 0.0142 0.5086 0.9995; 0.0150 0.5078 0.4998; 0.9814 0.7430 0.2565; 0.9820 0.7392 0.7443; 0.2357 0.0070 0.2497; 0.2364 0.0092 0.7496; 0.2629 0.2416 0.9960; 0.2661 0.2358 0.4961; 0.2329 0.5086 0.7520; 0.2719 0.7422 0.0002; 0.2654 0.7489 0.5039; 0.5170 0.0078 0.9993; 0.5148 0.0074 0.4962; 0.4874 0.2382 0.2446; 0.4828 0.2398 0.7532; 0.5149 0.5060 0.0015; 0.4878 0.7457 0.2494; 0.7352 0.0121 0.2502; 0.7359 0.0092 0.7504; 0.7670 0.2499 0.0041; 0.7713 0.2413 0.5033; 0.7370 0.5111 0.2493; 0.7344 0.5058 0.7506; 0.7662 0.7406 0.9980; 0.7628 0.7437 0.4992", "Ta": "0.2323 0.5079 0.2482; 0.4867 0.7444 0.7497", "O": "0.1429 0.1517 0.1330; 0.1145 0.1413 0.3763; 0.1381 0.1388 0.6228; 0.1263 0.1558 0.8681; 0.0711 0.4154 0.1832; 0.1889 0.4102 0.4174; 0.0725 0.4075 0.6741; 0.1830 0.4110 0.9274; 0.1488 0.6345 0.1237; 0.1075 0.6368 0.3707; 0.1385 0.6402 0.6209; 0.1097 0.6389 0.8719; 0.0812 0.8969 0.1972; 0.1847 0.9101 0.4349; 0.0693 0.9058 0.6799; 0.1965 0.8999 0.9192; 0.3871 0.1149 0.1219; 0.3639 0.0916 0.3749; 0.3880 0.1105 0.6234; 0.3641 0.1053 0.8750; 0.3147 0.3595 0.1754; 0.4256 0.3146 0.4157; 0.3239 0.3520 0.6660; 0.4302 0.3412 0.9281; 0.3919 0.6088 0.1276; 0.3439 0.6175 0.3652; 0.3846 0.6276 0.6374; 0.3643 0.6090 0.8765; 0.3276 0.8490 0.1682; 0.4357 0.8375 0.4278; 0.3260 0.8482 0.6781; 0.4426 0.8373 0.9188; 0.6360 0.1421 0.1199; 0.6116 0.1380 0.3689; 0.6396 0.1346 0.6204; 0.6073 0.1382 0.8718; 0.5675 0.4069 0.1800; 0.6959 0.3980 0.4175; 0.5790 0.3970 0.6962; 0.6830 0.4128 0.9344; 0.6386 0.6387 0.1199; 0.6237 0.6547 0.3674; 0.6377 0.6516 0.6341; 0.6054 0.6446 0.8721; 0.5720 0.9085 0.1759; 0.6826 0.9111 0.4287; 0.5643 0.8995 0.6799; 0.6853 0.9099 0.9275; 0.8758 0.1242 0.1367; 0.8651 0.1078 0.3797; 0.8929 0.1089 0.6279; 0.8505 0.1239 0.8685; 0.8267 0.3554 0.1727; 0.9409 0.3398 0.4297; 0.8236 0.3455 0.6747; 0.9379 0.3420 0.9287; 0.8914 0.6155 0.1241; 0.8626 0.6074 0.3756; 0.8860 0.6075 0.6223; 0.8590 0.5965 0.8758; 0.8245 0.8520 0.1689; 0.9312 0.8414 0.4295; 0.8174 0.8462 0.6738; 0.9248 0.8200 0.9149"}}, "run_times": ["one phase's search with PET-MAD, and its r²SCAN+rVV10 relaxations in our DFT code, 10 runs (96 atoms): 194 to 869 s each on 8 vCPUs (AMD EPYC).", "tighter r²SCAN+rVV10 relaxations of the phases in our DFT code, 5 runs (96 atoms): 70 to 128 s each on 8 vCPUs (AMD EPYC 9755, Intel Xeon).", "one phase's r²SCAN+rVV10 relaxations in our DFT code as a clamped film, with starts and steps from PET-MAD, 6 runs (96 atoms): 174 to 492 s each on 8 vCPUs (AMD EPYC, AMD EPYC 9755, Intel Xeon).", "r²SCAN+rVV10 single points in our DFT code, with a search for lower electronic states and Bader charges (96 atoms): 2,303 s on 8 vCPUs (AMD EPYC 9755).", "the phases, bands and saddle relaxed again in r²SCAN, in our DFT code, with steps from PET-MAD (96 atoms): 7,716 s on 8 vCPUs (AMD EPYC 9755).", "tighter r²SCAN relaxations of the phases in our DFT code (96 atoms): 314 s on 8 vCPUs (AMD EPYC 9755).", "r²SCAN single points in our DFT code, with a search for lower electronic states (96 atoms): 1,147 s on 8 vCPUs (AMD EPYC 9755).", "the phases, bands and saddle relaxed again in PBEsol, in our DFT code, with steps from PET-MAD (96 atoms): 4,418 s on 8 vCPUs (AMD EPYC 9755).", "tighter PBEsol relaxations of the phases in our DFT code (96 atoms): 228 s on 8 vCPUs (AMD EPYC 9755).", "PBEsol single points in our DFT code, with a search for lower electronic states (96 atoms): 212 s on 8 vCPUs (AMD EPYC 9755).", "the phases, bands and saddle relaxed again in LDA, in our DFT code, with steps from PET-MAD (96 atoms): 7,670 s on 8 vCPUs (AMD EPYC 9755).", "tighter LDA relaxations of the phases in our DFT code (96 atoms): 198 s on 8 vCPUs (AMD EPYC 9755).", "LDA single points in our DFT code, with a search for lower electronic states (96 atoms): 208 s on 8 vCPUs (AMD EPYC 9755).", "HSE06 single points in our DFT code, with a search for lower electronic states, 2 runs (96 atoms): 79 to 100 s each on one H100."]}